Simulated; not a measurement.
{"formula": "MgPtAsO6", "space_group": "P-31c", "property": "a calculation that gave no result", "of": {"calculation": "the phonons' Boltzmann equation", "settings": {"functional": "r2SCAN", "temperature": 300, "grain": 100}}, "method": {"name": "the phonons' Boltzmann equation, for the crystal as relaxed in r²SCAN", "program": "dft"}, "notes": ["The remaining notes are on the crystal's structure and ground state.", "Without a U, r²SCAN can turn an insulating oxide or halide with moments into a metal.", "r²SCAN can give a metal moments that are too large, or that the real one lacks, and can choose the wrong order."], "caution": "The crystal's structure or ground state is in some doubt; see the notes after the results.", "structure": {"cell": {"a": 4.978, "c": 8.8}, "sites": [["Mg", "2b", 0, 0, 0], ["Pt", "2c", "1/3", "2/3", 0.25], ["As", "2d", "2/3", "1/3", 0.25], ["O", "12i", 0.0207, 0.3625, 0.635]], "relaxed_in": "r²SCAN", "starting_structure": "a calculated one from the Alexandria database"}, "ground_state": {"method": "r²SCAN", "program": "dft", "energy_above_hull_meV_per_atom": 63, "magnetic_order": "ferromagnetic"}, "notes_on_the_results": {"notes": ["The conductivity isn't settled, since in 2 of the first 2 pairs of displaced supercells the electrons settled with other magnetic moments than the crystal's at rest. The supercells have other k-points and another smearing than the ground state, which can change a metal's moments too.", "The remaining notes are on the crystal's structure and ground state.", "The Pt ions lie on a symmetry axis and, by a rough count from the net moment, may have their d level partly filled. Uniform strains that split it led to no clearly lower state, but no run started from a Jahn–Teller distortion that alternates from ion to ion. So r²SCAN could have missed a gap that needs such a distortion, or an order of the orbitals or charges.", "Spin–orbit coupling takes the ground state's density of states at the Fermi level from 0.36 to 0.48 per eV per atom."]}, "run_times": {"this_calculation": ["Drawing of randomly displaced supercells: 3 s on 4 vCPUs (AMD EPYC).", "r²SCAN single point, 4 runs (spin-polarised): from 32 s (54 atoms, 3×3×3 k-mesh) to 72 s (90 atoms, 18 k-points) on 16 vCPUs (AMD EPYC), summing to 2.9 min.", "Together these used 47 vCPU-minutes."]}}